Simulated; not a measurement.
{"formula": "ScNiAl4", "space_group": "Cmcm", "property": "optical response and colour of a metal", "method": {"name": "r²SCAN", "program": "dft", "known_error": "In our tests on 21 metals, its reflectance near 633 nm missed the measured one by 4 percentage points in the median, but by 19 to 28 in copper, TiN and AuAl₂, and in an earlier test by 38 in VN."}, "notes": ["The spectrum is that of independent particles, without local fields or spin–orbit coupling. The free electrons' damping isn't calculated, but taken as 0.1 eV. The transitions between bands are smeared by 0.1 eV, and their lifetimes, which would smooth peaks and dips, are left out.", "A reflectance is a flat surface's at normal incidence, and the colour is that of its mirror reflection in daylight. They and ε are means over polarisations. The film is free-standing and has that mean ε, and the sunlight is AM1.5G. The sphere is far smaller than the wavelength, and a value for a range is a mean over photon energy.", "The lowest plasmon is taken as the first energy at which ε₁ rises through zero with an ε₂ under 2, or under 5 if that zero is sharp. The strongest peak of energy loss can lie far higher. Over 8 eV ε₁ often grazes zero, so the plasmon can be many eV wide, and another zero could have counted. Its energy hasn't been tested against measurement."], "structure": {"cell": {"a": 3.955, "b": 14.855, "c": 6.54}, "sites": [["Sc", "4c", 0, 0.378, 0.25], ["Ni", "4c", 0, 0.728, 0.25], ["Al", "4a", 0, 0, 0], ["Al", "4c", 0, 0.5728, 0.25], ["Al", "8f", 0, 0.1862, 0.0514]], "relaxed_in": "r²SCAN", "starting_structure": "a calculated one from the Alexandria database"}, "values": {"unscreened_plasma_energy_of_free_electrons_eV": 4.28, "least_unscreened_plasma_energy_over_polarisations_eV": 2.66, "polarisation_of_plasmon_and_onset": "along a", "lowest_plasmon_eV": 15.89, "interband_onset_eV": null, "reflectance_percent": {"450 nm": 59, "550 nm": 59, "633 nm": 59, "650 nm": 59}, "permittivity_at_633_nm": {"ε1": 0.4, "ε2": 28}, "interband_ε2": {"0.5 eV": 59, "0.75 eV": 37, "1 eV": 36, "1.25 eV": 34, "1.5 eV": 34, "2 eV": 27, "3 eV": 18, "5 eV": 8.9}, "colour_CIELAB": {"L*": 81, "a*": -1, "b*": 0, "C*": 1}, "sunlight_absorbed_by_an_opaque_piece_percent": 38, "daylight_through_a_10_nm_film_percent": 16, "width_of_hyperbolic_range_eV": 0.0, "absorption_of_a_small_sphere_in_water_um2_per_um3": {"400 to 700 nm": 11, "700 to 1350 nm": 4.2}, "mean_interband_ε2_from_800_to_2500_nm": 38}, "ground_state": {"method": "r²SCAN", "program": "dft", "energy_above_hull_meV_per_atom": 32, "magnetic_order": "none"}, "notes_on_the_results": {"notes": ["The free electrons' plasma energy is 4.28 eV (5.2 along a, 2.7 along b and 4.6 along c). The plasmon is given for light polarised along a, where the crystal conducts best. That polarisation's ε₁ first rises through zero at 1.25 eV, but with an ε₂ of 26 that is too damped to count as a plasmon. The lowest zero that is sharp, or has little loss, is the plasmon at 15.89 eV.", "For light polarised along a, the ε₂ of the transitions between bands is already over 1 at 0.3 eV, the lowest energy that is looked at, so no onset is given. A clear window, in which it stays under 1 just above the plasmon, is looked for only where the plasmon lies under 5 eV.", "At 633 nm, by axis, ε is 0.45 + 25i along a, 2.6 + 29i along b and −1.9 + 29i along c. Depending on the polarisation, it reflects 57% along a, 58% along b and 61% along c, a contrast of 4 points.", "The absorption of a small sphere of it in water has no strong, clear peak between 0.5 and 5 eV, but rises to 55 μm² per μm³ by 5 eV. The sphere's plasmon needs ε₁ near −3.5 and a small ε₂.", "From 0.36 eV to 1.25 eV, ε₁ is negative for one polarisation and positive for another, and that is the widest of several such stretches. But to count as hyperbolic it has to be larger in size than ε₂ in both, and no such range is 0.05 eV wide. Within that stretch it comes nearest at 0.76 eV, where ε is −27 + 31i along a, 24 + 46i along b and −23 + 45i along c."]}, "run_times": {"this_property": ["r²SCAN single point with independent-particle optics (12 atoms, 360 k-points, 180-point k-mesh for the optics, 120 bands, k·p interpolation between the k-points): 91 s on 4 vCPUs (AMD EPYC)."]}}